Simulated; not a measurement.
{"formula": "AgMg2InS4", "space_group": "Cm", "property": "relaxed structure and formation energy", "method": {"name": "r²SCAN", "program": "dft", "known_error": "On compounds other than oxides and halides in our tests, it missed measured formation enthalpies by 0.06 eV per atom and volumes by 1.6% on average. Its competing phases and elements may have used any of our builds. Put on one zero, their energies agreed within 0.13 meV per atom in nine of ten, but about one magnetic run in fifty ended in another state."}, "notes": ["A learned potential took the relaxation's first steps, and DFT finished it. No distortion of lower symmetry was looked for, except any that an order of spins or orbitals brings, so the crystal may be unstable against one.", "The hull is built from a list of measured and predicted phases of these elements, in the same method. Most of those were relaxed by a learned potential and then loosely by DFT, which in a few left the potential's cell as it was.", "In our tests the cohesive energies of 22 transition metals missed by 0.4 eV per atom on average, and a compound carries its elements' errors in proportion.", "A label such as Mg1 counts that element's sites, in the structure's order.", "Our list of phases has no other structure of this formula, so none was compared.", "r²SCAN puts Cu's and Ag's filled d levels too high, so such a compound's gap is typically 0.6 to 1.1 eV too narrow, and can close."], "structure": {"cell": {"a": 14.794, "b": 4.067, "c": 7.064, "beta": 117.36}, "sites": [["Ag", "2a", 0, 0, 0], ["Mg", "2a", 0.2298, 0, 0.5718], ["Mg", "2a", 0.7373, 0, 0.086], ["In", "2a", 0.4774, 0, 0.513], ["S", "2a", 0.1899, 0, 0.1998], ["S", "2a", 0.4143, 0, 0.7735], ["S", "2a", 0.6698, 0, 0.6888], ["S", "2a", 0.9283, 0, 0.2777]], "relaxed_in": "r²SCAN", "before_relaxation": {"source": "a calculated one, made by putting other elements into a structure from the Materials Project or the Crystallography Open Database and relaxing it with the learned potential PET-OMat", "space_group": "Cm", "cell": {"a": 14.938, "b": 4.091, "c": 7.118, "beta": 117.63}, "sites": [["Ag", "2a", 0, 0, 0], ["Mg", "2a", 0.23, 0, 0.5757], ["Mg", "2a", 0.7365, 0, 0.0893], ["In", "2a", 0.4771, 0, 0.5144], ["S", "2a", 0.1889, 0, 0.2031], ["S", "2a", 0.4151, 0, 0.7767], ["S", "2a", 0.67, 0, 0.6918], ["S", "2a", 0.9274, 0, 0.2765]]}}, "values": {"formation_energy_eV_per_atom": -1.089, "energy_above_hull_meV_per_atom": 37, "cohesive_energy_eV_per_atom": 3.65, "band_gap_eV": 1.05, "gap_is_direct": false, "least_direct_gap_eV": 1.08, "density_g_per_cm3": 3.52, "volume_Å3_per_atom": 23.59, "magnetic_order": "none", "dimensions_of_bonding": 3, "is_polar": true, "nearest_neighbours_Å": {"Mg–S": 2.41, "In–S": 2.42, "Ag–S": 2.5}, "neighbours": {"Ag": "4 S (1 at 2.50, 2 at 2.54 and 1 at 2.62 Å) [AgS₄ tetrahedron, angles 102 to 118°]", "Mg1 and Mg2": "4 S at 2.41 to 2.51 Å [MgS₄ tetrahedron, angles 104 to 115°]", "In": "4 S (1 at 2.42, 2 at 2.51 and 1 at 2.53 Å) [InS₄ tetrahedron, angles 104 to 114°]", "S1": "3 Mg at 2.41 Å and 1 Ag at 2.50 Å", "S2": "1 In at 2.42 Å, 1 Mg at 2.43 Å and 2 Ag at 2.54 Å", "S3": "3 Mg at 2.51 Å and 1 In at 2.53 Å", "S4": "1 Mg at 2.51 Å, 2 In at 2.51 Å and 1 Ag at 2.62 Å"}, "shortest_distances_of_other_pairs_Å": {"Ag–Mg": 3.86, "Mg–In": 3.87, "Ag–In": 3.88}, "lowest_mixture_of_other_formulas": [{"formula": "MgS", "space_group": "Fm-3m", "share_of_atoms": 0.5, "formation_energy_eV_per_atom": -1.677, "structure_is_from": "the Materials Project"}, {"formula": "AgInS2", "space_group": "I-42d", "share_of_atoms": 0.5, "formation_energy_eV_per_atom": -0.576, "structure_is_from": "the Materials Project"}], "energy_above_that_mixture_meV_per_atom": 37}, "notes_on_the_results": {"notes": ["Through its 4 S, Ag shares corners with 2 Ag (Ag–S–Ag 107°), 6 Mg and 4 In. Through its 4 S, each Mg shares corners with 3 Ag, 6 Mg (Mg–S–Mg 108 to 115°) and 3 In. Through its 4 S, In shares corners with 4 Ag, 6 Mg and 2 In (In–S–In 108°).", "The formation energy is relative to fcc Ag, hcp Mg, tetragonal In and orthorhombic S₈.", "No moments survive from a start with parallel spins.", "The band gap is indirect, from the zone-boundary point k = (1, 0, 0) to Γ. The least direct gap lies at Γ. Here k is in the reciprocal axes of the conventional cell."]}, "run_times": {"relaxation_and_ground_state": ["r²SCAN single point, 2 runs (8 atoms): 10 s (48 k-points, spin-polarised) and 15 s (243 k-points) on 4 vCPUs (AMD EPYC).", "r²SCAN relaxation (8 atoms, 48 k-points, 6 steps): 8 s on 4 vCPUs (AMD EPYC 9R05).", "r²SCAN single point with band energies, 2 runs (8 atoms, 48 k-points): 13 s (bands at 10 k-points) and 27 s (bands at 105 k-points) on 4 vCPUs (AMD EPYC).", "Together these used 4.9 vCPU-minutes."]}}